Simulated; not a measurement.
{"formula": "W3Fe3N", "space_group": "Fd-3m", "property": "dilute substitutional solute", "of": {"solute": "Cu"}, "method": {"name": "r²SCAN supercell, relaxed in a fixed cell and corrected for its strain", "program": "dft", "known_error": "In pure non-magnetic metals, plain r²SCAN missed 22 measured heats of solution by 0.13 eV on average and up to 0.5, 32 changes of volume by 0.6 Å³ and up to 3.8, with transition metals' the worst, and 18 bindings with a vacancy by 0.07 eV and up to 0.2, and all three heats at saturation were 0.3 to 0.7 eV too high; no compound was checked; no magnet was checked in this functional."}, "notes": ["One atom of Cu took the place of one of Fe or W or N in a ferromagnetic supercell of 112 atoms that repeats every 11.1 Å, and the atoms were relaxed in the fixed cell. Each of four unlike sites was calculated.", "An element's sites are numbered in the order in which the structure lists them.", "The values leave out spin–orbit coupling.", "The remaining notes are on the crystal's structure and ground state.", "r²SCAN can give a metal moments that are too large, or that the real one lacks, and can choose the wrong order.", "r²SCAN puts the magnetic metals Cr, Fe and Co too low in energy beside many of their compounds, so this crystal's energy above the hull may be too high."], "caution": "Some of these results are doubtful; see the notes after them.", "values": {"replaces": "Fe", "site": ["Fe", "32e", 0.2069, 0.2069, 0.2069], "heat_of_solution_from_its_element_eV": 0.35, "chemical_potential_of_the_replaced_atom_for_that_heat_from_its_element_eV": 0.0, "heat_of_solution_at_saturation_eV": 0.35, "change_of_volume_Å3_per_solute_atom": -1.0}, "structure": {"origin_choice": 2, "cell": {"a": 11.128}, "sites": [["W", "48f", 0.4282, 0.125, 0.125], ["Fe", "16c", 0, 0, 0], ["Fe", "32e", 0.2069, 0.2069, 0.2069], ["N", "16d", 0.5, 0.5, 0.5]], "relaxed_in": "r²SCAN", "starting_structure": "a calculated one from the Materials Project"}, "ground_state": {"method": "r²SCAN", "program": "dft", "energy_above_hull_meV_per_atom": 92, "magnetic_order": "ferromagnetic"}, "notes_on_the_results": {"notes": ["Its heat of solution on Fe2 is 0.35 eV, counted from fcc Cu (space group Fm-3m). By these energies the host lies above a mixture of other phases, and so can't grow in equilibrium. The conditions that those would set stand in for its growth, with a chemical potential, counted from the element at 0 K, of 0.00 eV for Fe. Those conditions are richer in its gas than 1 bar at 1000 K, so that limit isn't kept here. The heat would be 0.39 eV on Fe1, 0.76 eV on W and 3.10 eV on N. None of the compounds of Cu that were calculated would form first in that growth, so the heat at saturation is the same. The higher the heat at saturation, the less dissolves. The host lies 92 meV per atom above its competing phases of other formulas, and is taken as level with them for the chemical potentials, which is a convention: setting them by the host and some of those phases could move a heat by many times that much.", "With the Cu on Fe2, relaxing moves the nearest atoms: 6 Fe by 0.01 Å inwards on average; 6 W by 0.02 Å outwards. The Cu ends 0.06 Å off the site, and as nearest neighbours has 6 Fe at 2.42 to 2.60 Å and 6 W at 2.63 to 2.79 Å. By the cell's stress and the host's bulk modulus, each atom of Cu would shrink the crystal by 1.0 Å³, or 8% of a mean atom's volume. The Cu has next to no moment. It changes the crystal's net moment by −3.05 μB.", "On Fe1 the Cu would change the volume by +0.5 Å³, and has 6 Fe at 2.42 Å and 6 W at 2.77 Å. On W it would change the volume by −1.4 Å³, and has 2 N at 2.32 Å and 6 Fe at 2.62 Å. On N it would change the volume by +7.4 Å³, ends 1.33 Å off the site, and has 3 W at 2.31 Å.", "No site between the atoms was calculated. Each cell was relaxed again after the Cu had been pushed 0.3 Å off its place, so that no symmetry could hold it. That lowered the cell's energy by 1.29 eV for the lone Cu on N, and the results above are for that form. A lower form may still have been missed. Zero-point motion and the entropy of vibrations are left out."]}, "run_times": {"this_property": ["Choice of a supercell, 2 runs: 1 to 2 s each on 16 vCPUs.", "r²SCAN single point (28 atoms, 432 k-points, spin-polarised): 1.8 min on 4 vCPUs (Intel Xeon Platinum 8488C).", "r²SCAN single point, 16 runs (spin-polarised): from 13 s (28 atoms, 432 k-points) to 13 min (112 atoms, 3×3×3 k-mesh) on 16 vCPUs, summing to 69 min.", "r²SCAN single point (112 atoms, 108 k-points, spin-polarised): 21 min on 32 vCPUs (Intel Xeon).", "r²SCAN relaxation in a fixed cell, 13 runs (112 atoms, 3×3×3 k-mesh, spin-polarised): from 68 s (4 steps) to 21 min (6 steps) on 16 vCPUs, summing to 93 min.", "Together these used 55 vCPU-hours.", "Its runs, timed or not, include those on the perfect crystal, but not any shared ones behind its elements' energies and its competing phases."]}}